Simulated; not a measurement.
{"material": "amorphous As₁₂Ge₈S₈₀", "family": "infrared chalcogenide glasses", "design": {"base": "S", "second": "As", "second_percent": 12, "third": "Ge", "third_percent": 8, "fourth": null, "fourth_percent": 0}, "nominal_atomic_percent": {"As": 12.0, "Ge": 8.0, "S": 80.0}, "method": "One cell of this glass, which learned potentials quenched from the melt and DFT then relaxed. One cell's values scatter about the glass's. The melts were cooled under a load, which was chosen to bring six trial glasses near their measured densities. So fast a quench leaves more disorder than a real glass has, and the composition may really crystallise or unmix. VASP then calculated the cells in r²SCAN+rVV10 at one k-point, without spin. A learned potential proposes how the ions follow a strain or a field, and directions in which it slides are pinned. That can leave one cell's modulus a fifth too high. The moduli are Voigt's averages, an upper bound. Neighbours are counted within 0.4 Å of the sum of their covalent radii but not across four-membered rings, and their means are over the atoms. The mean bond length averages each kind of bond's median. The formation energy is from the elements' crystals and molecules, with no correction. The electrons' responses are plain r²SCAN's. The spectrum is of independent electrons on a finer mesh, with the empty bands raised by HSE06's shift. Tauc's line is fitted where α is 100,000 to 400,000 per cm. The index is at 1550 nm, from that spectrum alone. The index leaves out the defects' absorption, below the Tauc gap or under 0.25 eV in r²SCAN. A nearly gapless cell's index can be a fifth from the others'.", "check_against_measurements": {"summary": "Against measurements on chalcogenide films and glasses, this method's mean error, and its root-mean-square error in a change, were: density 3% low and 4% (32 cases, and 1 with no value); Young's modulus 14% low and 20% (32 cases); index 7% high and 11% (18 cases); dielectric constant κ 4% high and 24% (8 cases, and 2 with no value); Tauc gap 22% low and 29% (27 cases). Over amorphous materials of all sorts, they were 1% high and 2% for 50 bond lengths, and 1% high and 13% for 53 coordination numbers. Between like materials the Tauc gap did no better than predicting no change. There were too few cases to judge dielectric constant κ. No formation energy or thermal conductivity was compared.", "properties": {"density": {"bar": "met", "least_change_taken_as_resolved": "10%"}, "Young's modulus": {"bar": "missed, with an error in a change of 20%, against a bar of 13% and 44% for predicting no change", "least_change_taken_as_resolved": "22%"}, "refractive index": {"bar": "missed, with an error in a change of 11%, against a bar of 3.5% and 22% for predicting no change", "least_change_taken_as_resolved": "13%"}, "mean bond length": {"bar": "missed, with an error in a change of 2.7% among films, against a bar of 2% and 22% for predicting no change", "least_change_taken_as_resolved": "4%"}, "mean coordination number": {"bar": "missed, with an error in a change of 13% (15% among films), against a bar of 10% and 69% for predicting no change", "least_change_taken_as_resolved": "17%"}}, "failed": {"Tauc gap, between like materials": "an error in a change of 29%, against a bar of 9% and 24% for predicting no change"}}, "atoms_in_the_cell": {"As": 12, "Ge": 8, "S": 80}, "density_g_per_cm3": 2.545, "youngs_modulus_gpa": 10.92, "mean_coordination": 2.28, "mean_bond_length_angstrom": 2.182, "formation_energy_ev_per_atom": -0.056, "bulk_modulus_gpa": 10.251, "shear_modulus_gpa": 4.129, "failures": [], "structure_from_the_learned_potential": {"cubic_cell_side_angstrom": 13.836, "positions_angstrom": {"As": [[8.387, 2.228, 3.447], [9.099, 5.863, 10.642], [1.784, 13.144, 8.413], [1.944, 0.683, 11.792], [5.398, 12.019, 13.45], [10.633, 11.633, 11.273], [0.672, 10.223, 7.726], [8.769, 9.616, 9.119], [3.061, 7.782, 12.065], [7.752, 6.492, 7.833], [5.197, 0.168, 5.353], [10.796, 10.421, 3.647]], "Ge": [[1.177, 13.674, 1.399], [7.584, 0.669, 12.906], [9.422, 3.682, 12.959], [8.03, 12.555, 4.069], [6.044, 9.565, 11.258], [12.661, 6.042, 4.462], [5.184, 1.506, 11.427], [6.393, 4.766, 4.676]], "S": [[7.403, 0.347, 2.667], [12.365, 7.357, 6.245], [7.854, 1.971, 5.672], [13.023, 6.086, 9.741], [0.512, 13.666, 10.276], [2.492, 11.015, 8.834], [12.922, 7.335, 2.624], [3.09, 13.114, 5.066], [2.066, 10.49, 1.819], [5.622, 1.501, 13.638], [12.65, 10.749, 10.532], [12.975, 0.884, 1.239], [11.324, 12.618, 3.842], [11.868, 2.867, 4.129], [8.102, 6.515, 13.755], [13.034, 1.355, 13.077], [3.965, 10.605, 2.585], [4.935, 12.254, 1.891], [1.855, 12.794, 13.326], [5.895, 11.336, 9.86], [11.231, 12.158, 13.418], [7.831, 3.946, 6.219], [12.786, 9.289, 13.451], [7.042, 5.519, 9.749], [7.267, 1.161, 10.739], [12.823, 4.709, 8.286], [1.115, 4.038, 13.563], [6.896, 6.946, 4.532], [12.342, 8.938, 11.469], [4.192, 4.641, 5.116], [3.823, 13.707, 10.792], [0.543, 4.658, 4.784], [11.096, 10.238, 0.304], [1.794, 8.024, 5.342], [10.856, 4.686, 4.172], [8.178, 8.935, 11.192], [3.98, 6.007, 6.663], [10.521, 13.52, 8.585], [0.811, 11.872, 2.703], [10.572, 10.09, 5.908], [4.591, 6.357, 13.045], [5.528, 9.769, 13.425], [10.023, 3.744, 10.831], [7.827, 11.684, 9.304], [2.165, 0.974, 4.385], [7.678, 12.349, 13.401], [4.262, 7.283, 2.362], [13.078, 3.356, 12.797], [7.385, 4.656, 13.203], [0.887, 6.749, 1.831], [0.656, 6.03, 13.757], [5.256, 0.257, 7.635], [9.293, 5.961, 1.482], [8.651, 10.696, 3.01], [10.446, 8.068, 5.838], [2.573, 2.956, 9.966], [10.831, 1.512, 7.797], [6.6, 3.528, 2.858], [4.249, 3.506, 10.936], [9.888, 13.285, 5.151], [2.666, 1.22, 2.412], [13.65, 3.411, 3.288], [1.417, 9.991, 5.546], [4.015, 5.691, 1.049], [9.397, 1.612, 13.796], [1.031, 6.986, 9.386], [13.489, 2.842, 9.106], [13.81, 12.316, 7.277], [5.042, 2.279, 7.892], [6.319, 12.024, 5.382], [3.853, 7.865, 5.891], [12.869, 1.793, 7.494], [9.887, 6.436, 8.585], [10.781, 4.951, 0.449], [10.729, 13.812, 10.661], [2.309, 6.092, 10.699], [4.552, 8.17, 10.4], [7.163, 8.69, 7.857], [3.101, 2.845, 7.89], [6.267, 7.526, 2.637]]}}, "structure_relaxed_by_dft": {"cubic_cell_side_angstrom": 13.819, "positions_angstrom": {"As": [[8.386, 2.199, 3.434], [8.974, 5.799, 10.608], [1.665, 13.283, 8.452], [1.968, 0.664, 11.854], [5.437, 12.013, 13.456], [10.461, 11.688, 11.304], [0.779, 10.255, 7.785], [8.702, 9.537, 9.069], [3.049, 7.789, 12.005], [7.731, 6.452, 7.749], [5.192, 0.176, 5.418], [10.603, 10.257, 3.577]], "Ge": [[1.248, 13.601, 1.439], [7.598, 0.681, 12.922], [9.44, 3.704, 12.942], [7.971, 12.509, 4.004], [6.028, 9.58, 11.259], [12.696, 6.103, 4.382], [5.169, 1.522, 11.465], [6.444, 4.763, 4.674]], "S": [[7.302, 0.352, 2.666], [12.36, 7.37, 6.203], [7.88, 1.957, 5.656], [12.989, 6.019, 9.757], [0.478, 13.606, 10.401], [2.609, 11.218, 8.73], [12.837, 7.397, 2.513], [3.111, 13.102, 5.051], [2.105, 10.431, 1.84], [5.607, 1.429, 13.678], [12.297, 10.653, 10.265], [13.015, 0.774, 1.344], [11.249, 12.428, 3.731], [11.922, 2.91, 4.235], [8.106, 6.549, 13.787], [13.073, 1.329, 13.163], [4.01, 10.503, 2.596], [4.964, 12.168, 1.926], [1.94, 12.722, 13.345], [5.899, 11.371, 9.877], [11.407, 12.264, 13.316], [7.925, 3.938, 6.173], [12.774, 9.315, 13.215], [6.975, 5.381, 9.61], [7.265, 1.221, 10.765], [12.823, 4.658, 8.292], [1.104, 4.101, 13.535], [6.918, 6.957, 4.54], [11.994, 8.931, 11.352], [4.253, 4.648, 5.168], [3.829, 13.695, 10.791], [0.627, 4.739, 4.653], [11.269, 10.381, 0.308], [1.816, 8.034, 5.379], [10.909, 4.719, 4.096], [8.137, 8.88, 11.168], [4.077, 6.076, 6.683], [10.371, 13.532, 8.557], [0.895, 11.814, 2.775], [10.297, 9.914, 5.825], [4.634, 6.437, 13.008], [5.511, 9.753, 13.436], [10.07, 3.757, 10.808], [7.809, 11.625, 9.223], [2.196, 0.978, 4.355], [7.732, 12.335, 13.403], [4.251, 7.24, 2.374], [13.036, 3.316, 12.929], [7.407, 4.711, 13.095], [0.841, 6.857, 1.739], [0.653, 6.085, 13.661], [5.153, 0.231, 7.702], [9.251, 5.932, 1.515], [8.482, 10.63, 2.895], [10.382, 7.886, 5.769], [2.624, 2.973, 9.96], [10.837, 1.475, 7.736], [6.596, 3.527, 2.843], [4.191, 3.517, 11.113], [9.871, 13.114, 5.086], [2.731, 1.214, 2.38], [13.674, 3.347, 3.307], [1.452, 10.002, 5.583], [4.068, 5.7, 1.005], [9.385, 1.654, 0.023], [0.983, 6.984, 9.402], [13.46, 2.792, 9.13], [13.702, 12.303, 7.393], [5.188, 2.257, 8.018], [6.335, 12.029, 5.444], [3.894, 7.895, 5.85], [12.917, 1.687, 7.542], [9.827, 6.479, 8.596], [10.767, 4.971, 0.468], [10.617, 0.017, 10.635], [2.323, 6.09, 10.65], [4.551, 8.185, 10.359], [7.048, 8.636, 7.853], [3.345, 3.089, 7.983], [6.254, 7.536, 2.658]]}}, "run_times": ["melt and quench on a learned NEP in LAMMPS, and an anneal on PET-MAD-S 1.6, 6 runs (100 atoms): 832 to 1,259 s each on 4 vCPUs (AMD EPYC, Intel Xeon).", "r²SCAN+rVV10 relaxation in VASP, 6 runs (100 atoms): 391 to 754 s each on 16 vCPUs (AMD EPYC, Intel Xeon).", "r²SCAN response to a field in VASP, 4 runs (100 atoms): 933 to 1,790 s each on 16 vCPUs (AMD EPYC, Intel Xeon).", "r²SCAN+rVV10 force constants in VASP, 4 runs (100 atoms): 404 to 683 s each on 16 vCPUs (AMD EPYC, Intel Xeon).", "r²SCAN+rVV10 elastic constants in VASP, 6 runs (100 atoms): 658 to 1,173 s each on 16 vCPUs (AMD EPYC, Intel Xeon).", "HSE06 levels in VASP, 4 runs (100 atoms): 168 to 207 s each on 16 vCPUs (AMD EPYC, Intel Xeon).", "r²SCAN optical spectrum in VASP, 4 runs (100 atoms): 363 to 850 s each on 16 vCPUs (AMD EPYC, Intel Xeon)."]}